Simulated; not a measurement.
{"series": "Wet etching by H₃PO₄, with 3 further water molecules: Hf(OH)₃ bound to a metal through O", "what_changes": "the group that leaves", "about": "These values are gathered from the members' own records, and the series may have further members that aren't given here. A pair of members is compared in the methods that have both. The methods disagree on it if two put it in opposite orders, each by more than any stated margin, and it's otherwise too close to tell if one is within that margin. Signs are counted likewise. A percentage is null where the mean size is within the margin. Agreement between methods doesn't show that they're right.", "quantities": [{"quantity": "the free-energy barrier at 25 °C, in kJ/mol, as the largest rise from the separate reactants, their complex or an intermediate", "methods_and_checks": ["Each cluster is a free molecule, whose name gives the bond that breaks after a dash, or as atoms 1 and 2 of its SMILES, and one step's rate isn't a film's etch rate. The functionals' values are def2-TZVPD single points by PySCF 2.15.1, in SMD water unless another continuum is named, on B3LYP-D4's structures, which a learned potential proposed, and with B3LYP-D4's vibrations. Any CCSD(T) is Psi4 1.11's DLPNO, with MP2's correction to the basis limit and ωB97M-V's solvation. The separate reactants are the cluster alone, and the etchant with its waters, each at 1 mol/L but for water, which is pure. Every method's barrier is along the path whose top is the lowest found by ωB97M-V, though it may start from a minimum beside that path, and every method's highest free energy is on that same path, which needn't be the lowest by the other methods. These calculations missed their check against measurements. ωB97M-V's barriers are 13 kJ/mol (17%) off on average for molecules in water, and order 49 of 53 clearly different pairs rightly, but its differences are about as far off as the measured ones are large. Against films' etch rates it's 27 kJ/mol (30%) off for Si, Ge and their compounds, and 44 (54%) too low for metals' oxides. It orders only 24 of 35 clear pairs of films rightly, and wrongly makes nitride faster than silica in dilute HF, and Ge slower than Si in H₂O₂.", "A metal starts with at most four neighbours here, fewer than it has in many solids, and so may react far more easily than its film. Its levels include its uptake of water, which is taken to be fast, so they aren't like for like with a nonmetal's. It can take up only the case's own few waters, which it shares with any second metal, so it may still have too few."], "members": [{"member": "Hf(OH)₃–OHf(OH)₃", "note": "Binding first.", "ωB97M-V": 54.5, "PBE0-D3(BJ)": 49.5, "r²SCAN-D4": 48.7, "LC-ωPBE-D3(BJ)": 52.7, "ωB97M-V in C-PCM": 57.5}, {"member": "Hf(OH)₃–OZr(OH)₃", "note": "Binding first. Its record lists a doubt.", "ωB97M-V": 59.0, "PBE0-D3(BJ)": 57.3, "r²SCAN-D4": 55.0, "LC-ωPBE-D3(BJ)": 61.0, "ωB97M-V in C-PCM": 75.7}, {"member": "Hf(OH)₃–OTi(OH)₃", "note": "Binding first.", "ωB97M-V": 68.1, "PBE0-D3(BJ)": 75.2, "r²SCAN-D4": 68.2, "LC-ωPBE-D3(BJ)": 63.6, "ωB97M-V in C-PCM": 92.2}, {"member": "Hf(OH)₃–OAl(OH)₂(H₂O)", "note": "Binding first.", "ωB97M-V": 41.7, "PBE0-D3(BJ)": 39.7, "r²SCAN-D4": 34.4, "LC-ωPBE-D3(BJ)": 41.3, "ωB97M-V in C-PCM": 46.5}, {"member": "Hf(OH)₃–OY(OH)₂(H₂O)", "note": "Binding first.", "ωB97M-V": 48.7, "PBE0-D3(BJ)": 51.9, "r²SCAN-D4": 48.0, "LC-ωPBE-D3(BJ)": 51.4, "ωB97M-V in C-PCM": 58.5}], "agreement": {"margin": 4.0, "all methods": {"on_each_member's_sign": {"agree": 5, "disagree": 0}, "on_each_pair's_order": {"agree": 8, "disagree": 0, "too_close_to_tell": 2}}, "PBE0-D3(BJ) against ωB97M-V": {"on_each_member's_sign": {"agree": 5, "disagree": 0}, "on_each_pair's_order": {"agree": 9, "disagree": 0, "too_close_to_tell": 1}, "mean_difference": 0.32, "mean_absolute_difference_as_percent_of_the_mean_size": 7.0, "mean_absolute_difference_in_changes_between_members_as_percent_of_their_mean_size": 46.6}, "r²SCAN-D4 against ωB97M-V": {"on_each_member's_sign": {"agree": 5, "disagree": 0}, "on_each_pair's_order": {"agree": 9, "disagree": 0, "too_close_to_tell": 1}, "mean_difference": -3.54, "mean_absolute_difference_as_percent_of_the_mean_size": 6.6, "mean_absolute_difference_in_changes_between_members_as_percent_of_their_mean_size": 31.5}, "LC-ωPBE-D3(BJ) against ωB97M-V": {"on_each_member's_sign": {"agree": 5, "disagree": 0}, "on_each_pair's_order": {"agree": 8, "disagree": 0, "too_close_to_tell": 2}, "mean_difference": -0.4, "mean_absolute_difference_as_percent_of_the_mean_size": 4.2, "mean_absolute_difference_in_changes_between_members_as_percent_of_their_mean_size": 28.8}, "ωB97M-V in C-PCM against ωB97M-V": {"on_each_member's_sign": {"agree": 5, "disagree": 0}, "on_each_pair's_order": {"agree": 9, "disagree": 0, "too_close_to_tell": 1}, "mean_difference": 11.7, "mean_absolute_difference_as_percent_of_the_mean_size": 21.5, "mean_absolute_difference_in_changes_between_members_as_percent_of_their_mean_size": 85.7}}}, {"quantity": "the path's highest free energy above the separate reactants at 25 °C, in kJ/mol", "methods_and_checks": ["Each cluster is a free molecule, whose name gives the bond that breaks after a dash, or as atoms 1 and 2 of its SMILES, and one step's rate isn't a film's etch rate. The functionals' values are def2-TZVPD single points by PySCF 2.15.1, in SMD water unless another continuum is named, on B3LYP-D4's structures, which a learned potential proposed, and with B3LYP-D4's vibrations. Any CCSD(T) is Psi4 1.11's DLPNO, with MP2's correction to the basis limit and ωB97M-V's solvation. The separate reactants are the cluster alone, and the etchant with its waters, each at 1 mol/L but for water, which is pure. Every method's barrier is along the path whose top is the lowest found by ωB97M-V, though it may start from a minimum beside that path, and every method's highest free energy is on that same path, which needn't be the lowest by the other methods. These calculations missed their check against measurements. ωB97M-V's barriers are 13 kJ/mol (17%) off on average for molecules in water, and order 49 of 53 clearly different pairs rightly, but its differences are about as far off as the measured ones are large. Against films' etch rates it's 27 kJ/mol (30%) off for Si, Ge and their compounds, and 44 (54%) too low for metals' oxides. It orders only 24 of 35 clear pairs of films rightly, and wrongly makes nitride faster than silica in dilute HF, and Ge slower than Si in H₂O₂.", "A metal starts with at most four neighbours here, fewer than it has in many solids, and so may react far more easily than its film. Its levels include its uptake of water, which is taken to be fast, so they aren't like for like with a nonmetal's. It can take up only the case's own few waters, which it shares with any second metal, so it may still have too few."], "members": [{"member": "Hf(OH)₃–OHf(OH)₃", "ωB97M-V": -94.5, "PBE0-D3(BJ)": -80.1, "r²SCAN-D4": -96.0, "LC-ωPBE-D3(BJ)": -98.9, "ωB97M-V in C-PCM": -116.0}, {"member": "Hf(OH)₃–OZr(OH)₃", "ωB97M-V": -89.8, "PBE0-D3(BJ)": -72.8, "r²SCAN-D4": -88.7, "LC-ωPBE-D3(BJ)": -91.1, "ωB97M-V in C-PCM": -115.2}, {"member": "Hf(OH)₃–OTi(OH)₃", "ωB97M-V": -39.2, "PBE0-D3(BJ)": -21.1, "r²SCAN-D4": -37.1, "LC-ωPBE-D3(BJ)": -41.9, "ωB97M-V in C-PCM": -51.3}, {"member": "Hf(OH)₃–OAl(OH)₂(H₂O)", "ωB97M-V": -67.7, "PBE0-D3(BJ)": -56.4, "r²SCAN-D4": -71.0, "LC-ωPBE-D3(BJ)": -66.0, "ωB97M-V in C-PCM": -86.0}, {"member": "Hf(OH)₃–OY(OH)₂(H₂O)", "ωB97M-V": -129.6, "PBE0-D3(BJ)": -113.6, "r²SCAN-D4": -126.0, "LC-ωPBE-D3(BJ)": -130.8, "ωB97M-V in C-PCM": -153.2}], "agreement": {"margin": 4.0, "all methods": {"on_each_member's_sign": {"agree": 5, "disagree": 0}, "on_each_pair's_order": {"agree": 9, "disagree": 0, "too_close_to_tell": 1}}, "PBE0-D3(BJ) against ωB97M-V": {"on_each_member's_sign": {"agree": 5, "disagree": 0}, "on_each_pair's_order": {"agree": 10, "disagree": 0}, "mean_difference": 15.4, "mean_absolute_difference_as_percent_of_the_mean_size": 18.3, "mean_absolute_difference_in_changes_between_members_as_percent_of_their_mean_size": 7.8}, "r²SCAN-D4 against ωB97M-V": {"on_each_member's_sign": {"agree": 5, "disagree": 0}, "on_each_pair's_order": {"agree": 10, "disagree": 0}, "mean_difference": 0.4, "mean_absolute_difference_as_percent_of_the_mean_size": 2.8, "mean_absolute_difference_in_changes_between_members_as_percent_of_their_mean_size": 8.4}, "LC-ωPBE-D3(BJ) against ωB97M-V": {"on_each_member's_sign": {"agree": 5, "disagree": 0}, "on_each_pair's_order": {"agree": 10, "disagree": 0}, "mean_difference": -1.58, "mean_absolute_difference_as_percent_of_the_mean_size": 2.7, "mean_absolute_difference_in_changes_between_members_as_percent_of_their_mean_size": 6.6}, "ωB97M-V in C-PCM against ωB97M-V": {"on_each_member's_sign": {"agree": 5, "disagree": 0}, "on_each_pair's_order": {"agree": 9, "disagree": 0, "too_close_to_tell": 1}, "mean_difference": -20.2, "mean_absolute_difference_as_percent_of_the_mean_size": 24.0, "mean_absolute_difference_in_changes_between_members_as_percent_of_their_mean_size": 15.4}}}, {"quantity": "the free energy of the whole reaction with the neutral reagent, between separate molecules with no explicit water at 25 °C, in kJ/mol", "methods_and_checks": ["Each cluster is a free molecule, whose name gives the bond that breaks after a dash, or as atoms 1 and 2 of its SMILES, and one step's rate isn't a film's etch rate. The functionals' values are def2-TZVPD single points by PySCF 2.15.1, in SMD water unless another continuum is named, on B3LYP-D4's structures, which a learned potential proposed, and with B3LYP-D4's vibrations. Any CCSD(T) is Psi4 1.11's DLPNO, with MP2's correction to the basis limit and ωB97M-V's solvation. The separate reactants are the cluster alone, and the etchant with its waters, each at 1 mol/L but for water, which is pure.", "Against eight measured equilibria, ωB97M-V's net reactions are 28 kJ/mol (109%) too favourable for the four in which HF replaces a borate's OH, and 6 (47%) off on average for the rest."], "members": [{"member": "Hf(OH)₃–OHf(OH)₃", "ωB97M-V": -20.6, "PBE0-D3(BJ)": -20.7, "r²SCAN-D4": -17.9, "LC-ωPBE-D3(BJ)": -24.4, "CCSD(T)": -14.8, "ωB97M-V in C-PCM": -9.7}, {"member": "Hf(OH)₃–OZr(OH)₃", "ωB97M-V": -22.1, "PBE0-D3(BJ)": -21.6, "r²SCAN-D4": -18.8, "LC-ωPBE-D3(BJ)": -25.5, "CCSD(T)": -15.0, "ωB97M-V in C-PCM": -11.9}, {"member": "Hf(OH)₃–OTi(OH)₃", "ωB97M-V": -11.7, "PBE0-D3(BJ)": -11.1, "r²SCAN-D4": -8.6, "LC-ωPBE-D3(BJ)": -14.4, "CCSD(T)": -2.3, "ωB97M-V in C-PCM": -2.4}, {"member": "Hf(OH)₃–OAl(OH)₂(H₂O)", "ωB97M-V": -13.1, "PBE0-D3(BJ)": -10.7, "r²SCAN-D4": -8.2, "LC-ωPBE-D3(BJ)": -14.5, "CCSD(T)": -10.8, "ωB97M-V in C-PCM": 5.0}, {"member": "Hf(OH)₃–OY(OH)₂(H₂O)", "ωB97M-V": -14.9, "PBE0-D3(BJ)": -12.0, "r²SCAN-D4": -9.3, "LC-ωPBE-D3(BJ)": -17.8, "CCSD(T)": -8.5, "ωB97M-V in C-PCM": 4.9}], "agreement": {"margin": 4.0, "all methods": {"on_each_member's_sign": {"agree": 2, "disagree": 2, "too_close_to_tell": 1}, "on_each_pair's_order": {"agree": 5, "disagree": 2, "too_close_to_tell": 3}}, "PBE0-D3(BJ) against ωB97M-V": {"on_each_member's_sign": {"agree": 5, "disagree": 0}, "on_each_pair's_order": {"agree": 6, "disagree": 0, "too_close_to_tell": 4}, "mean_difference": 1.26, "mean_absolute_difference_as_percent_of_the_mean_size": 7.9, "mean_absolute_difference_in_changes_between_members_as_percent_of_their_mean_size": 27.9}, "r²SCAN-D4 against ωB97M-V": {"on_each_member's_sign": {"agree": 5, "disagree": 0}, "on_each_pair's_order": {"agree": 6, "disagree": 0, "too_close_to_tell": 4}, "mean_difference": 3.92, "mean_absolute_difference_as_percent_of_the_mean_size": 23.8, "mean_absolute_difference_in_changes_between_members_as_percent_of_their_mean_size": 26.9}, "LC-ωPBE-D3(BJ) against ωB97M-V": {"on_each_member's_sign": {"agree": 5, "disagree": 0}, "on_each_pair's_order": {"agree": 6, "disagree": 0, "too_close_to_tell": 4}, "mean_difference": -2.84, "mean_absolute_difference_as_percent_of_the_mean_size": 17.2, "mean_absolute_difference_in_changes_between_members_as_percent_of_their_mean_size": 19.4}, "CCSD(T) against ωB97M-V": {"on_each_member's_sign": {"agree": 4, "disagree": 0, "too_close_to_tell": 1}, "on_each_pair's_order": {"agree": 5, "disagree": 0, "too_close_to_tell": 5}, "mean_difference": 6.2, "mean_absolute_difference_as_percent_of_the_mean_size": 37.6, "mean_absolute_difference_in_changes_between_members_as_percent_of_their_mean_size": 54.8}, "ωB97M-V in C-PCM against ωB97M-V": {"on_each_member's_sign": {"agree": 2, "disagree": 2, "too_close_to_tell": 1}, "on_each_pair's_order": {"agree": 6, "disagree": 0, "too_close_to_tell": 4}, "mean_difference": 13.7, "mean_absolute_difference_as_percent_of_the_mean_size": 82.9, "mean_absolute_difference_in_changes_between_members_as_percent_of_their_mean_size": 102.1}}}]}